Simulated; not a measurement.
{"material": "amorphous Hf₁O₁.₂₂N₀.₅₂ on 4H-SiC", "family": "amorphous insulators on GaN and silicon carbide", "design": {"channel": "4H-SiC", "host": "Hf", "guest": "Hf", "share": 0.2, "nitrogen": 0.3}, "what": "one cell of amorphous Hf₁O₁.₂₂N₀.₅₂", "formula": "Hf38N20O46", "method": "Quenched from the melt with the learned potential PET-MAD, which also gave the vibrations, and relaxed with its cell in r²SCAN (our DFT code). The gap with vibrations is from one snapshot, so its difference from the gap at rest is noisy. A gap is at Γ. It passes over one filled level for every 20 anions, and up to as many empty ones that are spread over fewer than ten atoms. The optical permittivity is from r²SCAN in VASP.", "check_against_measurements": {"summary": "Barriers for holes were compared with 18 photoemission values from three groups, mostly of simple oxides on GaN. A change of insulator within one group's values was 0.63 eV off, against 1.03 eV for predicting no change, but among the metal oxides alone it was hardly better than predicting no change. Barriers for electrons failed the same check (1.6 eV off, no better than no change), and oxynitrides, the interface's own dipole and the other properties are unchecked.", "properties": {"barrier for holes": {"bar": "missed, with an error in a change of 0.63 eV, where 0.5 was allowed and predicting no change gives 1.03", "least_change_taken_as_resolved": "0.65 eV"}}, "failed": {"barrier for electrons": "an error in a change of 1.63 eV, against a bar of 0.50 and 1.60 for predicting no change"}}, "known_limit": "Against 12 measured cases on GaN and SiC, ten of this method's conduction edges were within about 0.8 eV, as often high as low. MgO's was about 3 eV too low, and that of an oxide of Al and Ti 1.5 eV too high. So a change in the barrier for electrons between insulators was no better than predicting none.", "caveats": ["By our own rule, a cell is partly crystallised if its cations' strongest Bragg peak is over half a perfect crystal's. Glassy ones have 0.15 to 0.4 of it, and some lie between.", "The hybrid's gaps of these glasses can miss those of real films by about 2 eV either way. Silica's is 9.9 eV against a measured 8.9 (Afanas'ev and Stesmans, 2000), and MgO's barriers on GaN are 2.3 eV for holes and 0.1 for electrons, against a measured 1.2 and 2.8 (Supardan and colleagues, 2019)."], "quench_ps": 13.8, "partly_crystallised": false, "density_g_cm3": 9.965, "optical_permittivity_zz": 5.408, "gap_ev": {"r2scan": 3.451, "hse06": 4.291, "dielectric_dependent_pbe0": 4.513, "dielectric_dependent_pbe0_with_vibrations": 4.145}, "cations": {"Hf": {"anions_around": 6.289, "median_bond_angstrom": 2.137}}, "largest_force_left_ev_angstrom": 0.047, "structure_from_learned_potential": {"lattice_angstrom": [[10.926, 0.0, 0.0], [0.0, 10.926, 0.0], [0.0, 0.0, 10.926]], "sites_fractional": [["Hf", 0.3603, 0.995, 0.0244], ["Hf", 0.1509, 0.2159, 0.0722], ["O", 0.5164, 0.15, 0.3295], ["O", 0.011, 0.4482, 0.712], ["O", 0.6286, 0.7235, 0.0593], ["O", 0.1396, 0.6234, 0.7916], ["N", 0.6853, 0.4749, 0.1621], ["Hf", 0.7613, 0.9278, 0.474], ["O", 0.9762, 0.9991, 0.2338], ["Hf", 0.5786, 0.3333, 0.3067], ["Hf", 0.8622, 0.3975, 0.1387], ["O", 0.5241, 0.9785, 0.1136], ["Hf", 0.0572, 0.6195, 0.6188], ["Hf", 0.2882, 0.7287, 0.2194], ["Hf", 0.1862, 0.7551, 0.9145], ["Hf", 0.1021, 0.9213, 0.36], ["O", 0.6904, 0.2358, 0.1863], ["O", 0.9706, 0.2257, 0.1372], ["O", 0.934, 0.7433, 0.6823], ["N", 0.9526, 0.4931, 0.9643], ["O", 0.1232, 0.1172, 0.3726], ["Hf", 0.8534, 0.6577, 0.0064], ["Hf", 0.1101, 0.0778, 0.845], ["N", 0.4272, 0.6084, 0.1135], ["Hf", 0.7643, 0.1511, 0.8983], ["O", 0.4794, 0.306, 0.6736], ["N", 0.1989, 0.9074, 0.8023], ["Hf", 0.4415, 0.8855, 0.4089], ["Hf", 0.783, 0.1981, 0.5762], ["O", 0.3502, 0.0706, 0.4731], ["O", 0.9149, 0.8505, 0.4149], ["N", 0.4292, 0.7173, 0.3425], ["O", 0.3598, 0.6857, 0.8612], ["O", 0.2368, 0.6338, 0.5594], ["Hf", 0.8019, 0.4789, 0.455], ["O", 0.5011, 0.4978, 0.3395], ["Hf", 0.5843, 0.458, 0.6991], ["Hf", 0.3115, 0.4592, 0.1285], ["O", 0.4002, 0.3162, 0.4206], ["O", 0.4483, 0.5294, 0.5913], ["N", 0.7894, 0.7937, 0.8859], ["N", 0.7668, 0.5121, 0.6419], ["Hf", 0.9147, 0.7004, 0.3047], ["Hf", 0.8451, 0.4241, 0.82], ["O", 0.1435, 0.8865, 0.5298], ["N", 0.6652, 0.3231, 0.481], ["O", 0.7875, 0.3169, 0.9802], ["Hf", 0.7411, 0.6768, 0.7338], ["O", 0.7052, 0.8416, 0.6343], ["O", 0.8621, 0.0255, 0.6064], ["N", 0.7679, 0.2611, 0.7475], ["O", 0.2952, 0.1319, 0.9152], ["O", 0.6266, 0.0673, 0.5704], ["Hf", 0.3773, 0.2799, 0.8288], ["O", 0.9542, 0.5564, 0.1917], ["Hf", 0.8693, 0.9113, 0.7521], ["Hf", 0.1065, 0.3052, 0.6225], ["O", 0.7421, 0.6279, 0.3617], ["N", 0.4211, 0.8529, 0.6005], ["N", 0.7223, 0.5504, 0.8856], ["Hf", 0.2885, 0.1922, 0.3234], ["N", 0.558, 0.6555, 0.7444], ["N", 0.9042, 0.362, 0.3244], ["Hf", 0.3385, 0.5046, 0.4463], ["O", 0.117, 0.0292, 0.0356], ["O", 0.4871, 0.914, 0.8887], ["O", 0.7936, 0.0946, 0.3765], ["O", 0.2834, 0.9064, 0.3019], ["O", 0.2386, 0.5547, 0.2857], ["Hf", 0.4871, 0.186, 0.5357], ["Hf", 0.5443, 0.9511, 0.7102], ["Hf", 0.2558, 0.9827, 0.6336], ["Hf", 0.9472, 0.9397, 0.0614], ["O", 0.4582, 0.3374, 0.1489], ["N", 0.9283, 0.0325, 0.8808], ["O", 0.196, 0.5752, 0.0259], ["O", 0.6964, 0.9961, 0.816], ["N", 0.973, 0.5761, 0.4528], ["N", 0.1797, 0.3962, 0.4811], ["O", 0.3045, 0.118, 0.1577], ["O", 0.2419, 0.3726, 0.7509], ["N", 0.6203, 0.9086, 0.353], ["Hf", 0.6005, 0.3494, 0.0286], ["Hf", 0.5751, 0.6323, 0.2356], ["Hf", 0.5188, 0.6151, 0.9358], ["Hf", 0.3809, 0.6856, 0.678], ["N", 0.1874, 0.3266, 0.2256], ["O", 0.582, 0.1871, 0.9407], ["O", 0.9491, 0.2535, 0.5292], ["O", 0.2857, 0.8321, 0.0599], ["N", 0.497, 0.4297, 0.8844], ["O", 0.0985, 0.7588, 0.2705], ["Hf", 0.6469, 0.0565, 0.2344], ["Hf", 0.074, 0.4541, 0.3364], ["N", 0.1563, 0.134, 0.6726], ["O", 0.4236, 0.0892, 0.7004], ["Hf", 0.648, 0.89, 0.9831], ["O", 0.7615, 0.0132, 0.0701], ["Hf", 0.1262, 0.4598, 0.8916], ["Hf", 0.9527, 0.1766, 0.3184], ["O", 0.0703, 0.2611, 0.9048], ["O", 0.0148, 0.7775, 0.9868], ["O", 0.2649, 0.3522, 0.9847], ["O", 0.8494, 0.7858, 0.1509]]}, "structure_after_r2scan": {"lattice_angstrom": [[10.623, 0.259, 0.121], [0.259, 11.125, 0.234], [0.121, 0.234, 11.008]], "sites_fractional": [["Hf", 0.3485, 0.9919, 0.0349], ["Hf", 0.1542, 0.2204, 0.0649], ["O", 0.5109, 0.1525, 0.3295], ["O", 0.0215, 0.4672, 0.7172], ["O", 0.6343, 0.7162, 0.0632], ["O", 0.1754, 0.6307, 0.771], ["N", 0.6802, 0.4609, 0.1629], ["Hf", 0.7616, 0.9388, 0.4831], ["O", 0.9664, 0.001, 0.2285], ["Hf", 0.5852, 0.328, 0.316], ["Hf", 0.8678, 0.4019, 0.1325], ["O", 0.5168, 0.972, 0.1251], ["Hf", 0.0594, 0.6242, 0.609], ["Hf", 0.2906, 0.7257, 0.218], ["Hf", 0.1943, 0.7573, 0.9078], ["Hf", 0.0971, 0.9199, 0.3523], ["O", 0.6949, 0.225, 0.1917], ["O", 0.9697, 0.2285, 0.1262], ["O", 0.9386, 0.7449, 0.6822], ["N", 0.9642, 0.4872, 0.966], ["O", 0.1157, 0.1165, 0.3608], ["Hf", 0.8629, 0.6608, 0.0078], ["Hf", 0.1083, 0.085, 0.8426], ["N", 0.4274, 0.6057, 0.1123], ["Hf", 0.7554, 0.1512, 0.8987], ["O", 0.4883, 0.2904, 0.6832], ["N", 0.1861, 0.9119, 0.7976], ["Hf", 0.4374, 0.8755, 0.4106], ["Hf", 0.7848, 0.2027, 0.5891], ["O", 0.3438, 0.0682, 0.4692], ["O", 0.9101, 0.8479, 0.4128], ["N", 0.4351, 0.7137, 0.3392], ["O", 0.3753, 0.7001, 0.8612], ["O", 0.239, 0.6359, 0.5411], ["Hf", 0.8117, 0.4698, 0.4655], ["O", 0.504, 0.4917, 0.3412], ["Hf", 0.5927, 0.4441, 0.6907], ["Hf", 0.3085, 0.4633, 0.1237], ["O", 0.4032, 0.3136, 0.4247], ["O", 0.4455, 0.5168, 0.5936], ["N", 0.78, 0.7953, 0.8825], ["N", 0.7758, 0.5119, 0.6462], ["Hf", 0.9067, 0.702, 0.3049], ["Hf", 0.8535, 0.4216, 0.8263], ["O", 0.1391, 0.887, 0.5222], ["N", 0.6669, 0.3311, 0.4917], ["O", 0.7872, 0.3133, 0.9818], ["Hf", 0.7428, 0.6742, 0.7303], ["O", 0.705, 0.8467, 0.642], ["O", 0.8667, 0.0284, 0.6141], ["N", 0.7514, 0.2725, 0.7539], ["O", 0.2943, 0.1326, 0.9176], ["O", 0.6255, 0.0696, 0.5797], ["Hf", 0.395, 0.2762, 0.8433], ["O", 0.9367, 0.5679, 0.1806], ["Hf", 0.8736, 0.9101, 0.761], ["Hf", 0.1111, 0.3123, 0.6325], ["O", 0.7403, 0.6182, 0.3583], ["N", 0.4171, 0.8459, 0.6039], ["N", 0.7405, 0.5614, 0.8909], ["Hf", 0.2917, 0.1975, 0.3209], ["N", 0.56, 0.6397, 0.7355], ["N", 0.9093, 0.3608, 0.3195], ["Hf", 0.3424, 0.5014, 0.4466], ["O", 0.1238, 0.0298, 0.0356], ["O", 0.4828, 0.9171, 0.8986], ["O", 0.7931, 0.1005, 0.3868], ["O", 0.2824, 0.9029, 0.2935], ["O", 0.238, 0.5524, 0.282], ["Hf", 0.4755, 0.1781, 0.5444], ["Hf", 0.5392, 0.944, 0.7165], ["Hf", 0.2435, 0.9801, 0.6264], ["Hf", 0.9481, 0.9399, 0.0611], ["O", 0.4529, 0.3359, 0.1621], ["N", 0.9253, 0.0339, 0.8847], ["O", 0.1993, 0.5778, 0.0104], ["O", 0.6894, 0.0044, 0.8187], ["N", 0.9774, 0.5768, 0.4471], ["N", 0.1835, 0.3876, 0.4787], ["O", 0.3023, 0.1221, 0.1593], ["O", 0.2519, 0.3653, 0.7496], ["N", 0.6195, 0.9146, 0.3661], ["Hf", 0.5983, 0.3444, 0.0408], ["Hf", 0.5799, 0.6222, 0.2332], ["Hf", 0.5315, 0.6114, 0.9325], ["Hf", 0.376, 0.6759, 0.6773], ["N", 0.1826, 0.3299, 0.216], ["O", 0.5642, 0.1907, 0.9483], ["O", 0.9323, 0.3022, 0.557], ["O", 0.2801, 0.8275, 0.056], ["N", 0.5052, 0.4301, 0.8891], ["O", 0.0947, 0.7621, 0.2639], ["Hf", 0.6391, 0.052, 0.2352], ["Hf", 0.0798, 0.4475, 0.3364], ["N", 0.1419, 0.1348, 0.6644], ["O", 0.4093, 0.0772, 0.696], ["Hf", 0.6477, 0.888, 0.9903], ["O", 0.7556, 0.0144, 0.0683], ["Hf", 0.1387, 0.4679, 0.8801], ["Hf", 0.9446, 0.1752, 0.3012], ["O", 0.0669, 0.2664, 0.8899], ["O", 0.0133, 0.7797, 0.9745], ["O", 0.2676, 0.3533, 0.9831], ["O", 0.846, 0.7947, 0.1453]]}, "run_times": ["r²SCAN and HSE06 on the channel's crystal in our DFT code (8 atoms): 8 s on 16 vCPUs (Intel Xeon).", "melt, quench and vibrations of the glass with PET-MAD, 6 runs (104 atoms): 945 to 2,884 s each on 4 vCPUs (AMD EPYC, Intel Xeon).", "r²SCAN relaxation of the glass in our DFT code, 6 runs (104 atoms): 218 to 362 s each on 16 vCPUs (AMD EPYC, Intel Xeon).", "levels of the glass in our DFT code, once with HSE06 and twice with dielectric-dependent PBE0, 6 runs (104 atoms): 527 to 971 s each on 16 vCPUs (AMD EPYC, Intel Xeon).", "melt and quench of the insulator on the channel with PET-MAD, 10 runs (277 atoms): 657 to 1,620 s each on 16 vCPUs (AMD EPYC, Intel Xeon).", "r²SCAN relaxation of the stack in our DFT code, 10 runs (373 atoms): 252 to 827 s each on 16 vCPUs (AMD EPYC, Intel Xeon)."]}